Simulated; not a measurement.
{"formula": "Ba4AgIn3", "space_group": "P4/mmm", "property": "magnetic moments under pressure", "method": {"name": "r²SCAN, from cells of slightly less and more volume with the shape and atoms relaxed, at 0 K", "program": "dft", "known_error": "In our tests of r²SCAN on three strongly magnetic metals, the net moment's fall with pressure was within 12% of the measured one in two of them, but three times too small in YFe₂, and in 29 crystals whose d ln m/d ln V was 1 or more, another meta-GGA found no magnetic order in half, and typically differed by a factor of two in the rest."}, "caution": "The crystal's structure or ground state is in some doubt; see the notes after the results.", "values": {"log_moment_slope_with_log_volume": 11.7, "hydrostatic_bulk_modulus_GPa": 22.8}, "structure": {"cell": {"a": 4.207, "c": 17.023}, "sites": [["Ba", "2g", 0, 0, 0.1205], ["Ba", "2g", 0, 0, 0.3738], ["Ag", "1c", 0.5, 0.5, 0], ["In", "1d", 0.5, 0.5, 0.5], ["In", "2h", 0.5, 0.5, 0.2477]], "relaxed_in": "r²SCAN", "starting_structure": "a calculated one from the Alexandria database"}, "ground_state": {"method": "r²SCAN", "program": "dft", "energy_above_hull_meV_per_atom": 56, "magnetic_order": "antiferromagnetic", "kind_of_order_is_decided_in_this_method": false}, "notes_on_the_results": {"notes": ["With 2% less and more volume (steps of 0.02 in ln V), and the shape and atoms relaxed, in the same magnetic order, the pressure changes by +0.47 and −0.44 GPa, which is a bulk modulus of 22.8 GPa. Each 1% of volume changes a by 0.31% and c by 0.39%.", "The integral of the spin density's size, which is 0.17 μB per atom, changes by −26.96% when squeezed and by +19.78% when stretched, so d ln m/d ln V is 11.69.", "The remaining notes are on the crystal's structure and ground state.", "The magnetic order is undecided, since the lowest states are too close to rank with confidence. Only some starts reach its moments, and DFT often gives such a metal moments that the real one lacks, so this one's may not be real."]}, "run_times": {"this_property": ["r²SCAN relaxation in a fixed cell, 5 runs (16 atoms, 144 k-points, spin-polarised): from 32 s (2 steps) to 43 s (1 step) on 16 vCPUs, summing to 3.1 min."]}}